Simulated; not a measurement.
{"formula": "MoPt2", "space_group": "Immm", "property": "surface energy and work function", "of": {"face": "(1 1 0)", "termination": "MoPt2, with MoPt2 at 2.26 Å beneath it as cut"}, "method": {"name": "r²SCAN on a slab", "program": "dft", "known_error": "In our r²SCAN tests, work functions were 0.2 eV too low on average and up to 0.7 (37 faces of 16 crystals), and five elements' mean surface energies within 21% of measurement; compounds' are untested."}, "notes": ["The surface stress is rough: in our test on one face of a metal, it went from 0.8 to 1.9 N/m with the mesh and the thickness.", "The slab is bare and stoichiometric. A learned potential (PET-OMat) chose its cut and starting positions, from which r²SCAN relaxed it. A reconstruction may have been missed, and no other thickness was tried.", "The values leave out spin–orbit coupling."], "structure": {"cell": {"a": 2.761, "b": 3.952, "c": 8.308}, "sites": [["Mo", "2a", 0, 0, 0], ["Pt", "4i", 0, 0, 0.3367]], "relaxed_in": "r²SCAN", "starting_structure": "a calculated one from the Materials Project", "slab": {"atoms": 21, "thickness_A": 15.8, "surface_cell": {"a": 4.8, "b": 4.8, "gamma": 119.8}}}, "values": {"surface_energy_J_per_m2": 2.14, "work_function_eV": 5.24, "tensile_surface_stress_averaged_over_directions_N_per_m": 3.6, "outer_atoms_move_out_from_slab_middle_A": {"Mo": -0.11, "Pt": 0.0}}, "ground_state": {"method": "r²SCAN", "program": "dft", "energy_above_hull_meV_per_atom": 0, "magnetic_order": "none"}, "notes_on_the_results": {"notes": ["The cut breaks 20.0 Mo–Pt (2.77 Å), 20.0 Pt–Pt (2.76 to 2.81 Å) and 5.0 Mo–Mo (2.76 Å) bonds per nm², for the two new faces together."]}, "run_times": {"this_property": ["The learned potential PET-OMat, first guess at the structure, which DFT may not use (3 atoms): 7 s on 4 vCPUs (AMD EPYC).", "The learned potential PET-OMat, screening and relaxations of candidate slabs, 3 runs (at most 112 atoms): from 16 s (1 face) to 88 s (13 faces) on 16 vCPUs, summing to 2.0 min.", "r²SCAN relaxation in a fixed cell (21 atoms, 64 k-points, cell with vacuum, 6 steps): 12 s on one H100 GPU.", "r²SCAN relaxation in a fixed cell, 2 runs (12 atoms, cell with vacuum): 77 s (140 k-points, 3 steps) and 95 s (112 k-points, 5 steps) on 16 vCPUs (Intel Xeon).", "r²SCAN single point, 3 runs (cell with vacuum): from 24 s (12 atoms, 280 k-points) to 44 s (12 atoms, 240 k-points) on 16 vCPUs, summing to 1.8 min.", "r²SCAN single point, 3 runs (3 atoms): from 18 s (4,176 k-points) to 85 s (4,560 k-points) on 4 vCPUs, summing to 2.3 min.", "Together these used 1.9 vCPU-hours and 12 s of an H100.", "These runs were for 3 cuts of its faces together."]}}